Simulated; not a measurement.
{"formula": "K2SiH2F4", "space_group": "C2/m", "property": "Bader charges", "method": {"name": "r²SCAN, with Bader's analysis of the density", "program": "our DFT code", "known_error": "In our tests on over 100 crystals, our DFT code's and VASP's mean charges of an element differed by 0.01 e in the median, and by about 0.3 e at most, in perchlorates, where our DFT code's match a calculation with all the electrons."}, "notes": ["A Bader charge is not an oxidation state: in a salt it's usually smaller, and in an alloy it also counts how the atoms share the space.", "Our own script averages the atoms' charges, and gives any maximum of the density on a bond between two like atoms of a non-metal or metalloid to those atoms.", "The remaining notes are on the crystal's structure and ground state.", "The gap in r²SCAN is typically 20 to 30% too narrow, by our tests."], "values": {"mean_charges_e": {"K": 0.9, "Si": 3.22, "H": -0.72, "F": -0.89}, "mean_basin_volumes_Å3": {"K": 18.5, "Si": 2.9, "H": 10.4, "F": 14.3}}, "structure": {"cell": {"a": 9.462, "b": 5.528, "c": 4.517, "beta": 92.8}, "sites": [["K", "4i", 0.3432, 0, 0.2884], ["Si", "2a", 0, 0, 0], ["H", "4i", 0.1202, 0, 0.7906], ["F", "8j", 0.0878, 0.2263, 0.2097]], "relaxed_in": "r²SCAN", "starting_structure": "a calculated one from the Alexandria database"}, "ground_state": {"method": "r²SCAN", "program": "our DFT code", "energy_above_hull_meV_per_atom": 0, "magnetic_order": "none"}, "run_times": {"this_property": ["Our DFT code, r²SCAN single point with Bader charges (9 atoms, 320 k-points): 24 s on 4 vCPUs (Intel Xeon)."]}}